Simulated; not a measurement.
{"formula": "LiIn2TiCl6", "space_group": "P-1", "property": "orbital make-up of the electronic states", "method": {"name": "r²SCAN+U (U = 1.4 eV on Ti), with Löwdin's projections of the states", "program": "our DFT code", "known_error": "In our tests on eleven compounds of Cr to Ni, VASP's U, which acts on other orbitals than our DFT code's, gave the d states 1 to 9 points more of the valence edge, in one made the lowest empty state another band's, and moved the d states' centre up by up to 0.4 eV and the anion's p down by up to 0.6 in the five where those were compared, while another choice of orbitals often changes a share by 10 to 60% of itself."}, "notes": ["Our DFT code projects the states on free atoms' orbitals, made orthogonal by Löwdin's method, and our own script averages over energy, so counts and shares are approximate.", "A shell's centre is the mean energy of the middle 80% of its filled states, over all its element's atoms, and its marks are the means around their 10% and 90% points. Its count includes its share of the bonds, so a formally empty shell has one too.", "Energies are from the valence-band top, and states are counted down to −17 eV. A shell may have gaps between its marks, so its centre is a mean and needn't be a level. Weight in a distant band can pull a mark far out, and the centre too.", "The U lowers the filled states of the shell that it acts on and raises the empty ones, so these figures depend on its size.", "The shares of the highest filled and the lowest empty state are means over any states that are degenerate with them. Those within 0.3 eV can differ, since a flatter band nearby can outweigh that state.", "The rest of the states lies in shells that aren't named, such as most elements' outer s, or in no orbital, as between the atoms. Most metals' empty p shells aren't projected on, so their neighbours' counts and shares take in part of that weight.", "These states are calculated without spin–orbit coupling, which would split In 5p.", "The remaining notes are on the crystal's structure and ground state.", "In our tests on five chlorides and bromides, the gap in r²SCAN with a U was up to 1.5 eV too narrow.", "r²SCAN+U can choose the wrong magnetic order, or give one to a crystal that really has none.", "A U can give moments to a compound with one d electron that really has none, as it does the metal SrVO₃, and VO₂, whose ions really pair.", "With a U, an order of the d orbitals can distort a crystal far more than it really does."], "caution": "The crystal's structure or ground state is in some doubt; see the notes after the results.", "structure": {"cell": {"a": 6.924, "b": 6.939, "c": 7.055, "alpha": 118.89, "beta": 119.22, "gamma": 90.62}, "sites": [["Li", "1a", 0, 0, 0], ["In", "2i", 0.2528, 0.7641, 0.5168], ["Ti", "1e", 0.5, 0.5, 0], ["Cl", "2i", 0.2274, 0.3055, 0.0176], ["Cl", "2i", 0.245, 0.2474, 0.5177], ["Cl", "2i", 0.2946, 0.7873, 0.9995]], "relaxed_in": "r²SCAN+U (U = 1.4 eV on Ti)", "starting_structure": "a calculated one from the Alexandria database"}, "values": {"filled_shells": {"In 5s": {"electrons_per_atom": 2.0, "centre_eV": -2.28, "lower_mark_eV": -4.8, "upper_mark_eV": -0.8}, "In 5p": {"electrons_per_atom": 0.7, "centre_eV": null, "lower_mark_eV": null, "upper_mark_eV": -2.1}, "Ti 3d": {"electrons_per_atom": 2.4, "centre_eV": -2.67, "lower_mark_eV": null, "upper_mark_eV": -0.1}, "Cl 3p": {"electrons_per_atom": 5.5, "centre_eV": -3.16, "lower_mark_eV": -4.6, "upper_mark_eV": -1.8}}, "shares_within_0.3_eV_of_the_valence_band_top_percent": {"Ti 3d": 65, "Cl 3p": 25, "In 5s": 7, "In 5p": 2, "the rest": 1}, "shares_within_0.3_eV_of_the_conduction_band_bottom_percent": {"Ti 3d": 87, "Cl 3p": 9, "In 5p": 2, "the rest": 2}, "shares_of_the_highest_filled_state_percent": {"Ti 3d": 55, "Cl 3p": 31, "In 5s": 12, "In 5p": 1, "the rest": 1}, "shares_of_the_lowest_empty_state_percent": {"Ti 3d": 87, "Cl 3p": 7, "In 5p": 4, "the rest": 2}}, "ground_state": {"method": "r²SCAN+U", "program": "our DFT code", "energy_above_hull_meV_per_atom": 2, "magnetic_order": "antiferromagnetic"}, "notes_on_the_results": {"notes": ["Part of In 5p lies far down, among the s bands, which pull its lower mark down to −15.5 eV, and can pull its centre too, which comes out at −5.56 eV, so neither is given as a value.", "Part of Ti 3d lies far down, among the s bands, which pull its lower mark down to −7.5 eV, so that isn't given as a value.", "The remaining notes are on the crystal's structure and ground state.", "The crystal's relaxation began in space group R-3 with 10 atoms in the primitive cell, and didn't keep that symmetry.", "The electrons with a U may settle in several states, and this is the lowest that a search found in this cell."]}, "run_times": {"this_property": ["Our DFT code, r²SCAN+U single point with density of states (20 atoms, 48 k-points, 384-point k-mesh for the density of states, spin-polarised): 2.6 min on 16 vCPUs (Intel Xeon)."]}}